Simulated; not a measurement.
{"formula": "Ba2LaTi2O7", "space_group": "I4/mmm", "property": "a calculation that gave no result", "of": {"calculation": "the spins' linear response", "settings": {"transition": "Néel", "functional": "r2SCAN"}}, "method": {"name": "the spins' linear response, for the crystal as relaxed in r²SCAN+U (U = 1.4 eV on Ti)", "program": "dft"}, "notes": ["The remaining notes are on the crystal's structure and ground state.", "r²SCAN+U can choose the wrong magnetic order, or give one to a crystal that really has none.", "A U can give moments to a compound with one d electron that really has none, as it does the metal SrVO₃, and VO₂, whose ions really pair."], "caution": "The crystal's structure or ground state is in some doubt; see the notes after the results.", "structure": {"cell": {"a": 4.008, "c": 21.002}, "sites": [["Ba", "4e", 0, 0, 0.182], ["La", "2a", 0, 0, 0], ["Ti", "4e", 0, 0, 0.4063], ["O", "2b", 0, 0, 0.5], ["O", "4e", 0, 0, 0.3129], ["O", "8g", 0, 0.5, 0.0869]], "relaxed_in": "r²SCAN+U (U = 1.4 eV on Ti)", "starting_structure": "a calculated one, made by putting other elements into a structure from the Materials Project or the Crystallography Open Database and relaxing it with the learned potential PET-OMat"}, "ground_state": {"method": "r²SCAN+U", "program": "dft", "energy_above_hull_meV_per_atom": 8, "magnetic_order": "antiferromagnetic"}, "notes_on_the_results": {"notes": ["The calculation in r²SCAN gave no ordering temperature. The response leaves out the U with which the crystal was relaxed. In this calculation the moments die, so there is nothing to couple.", "The remaining notes are on the crystal's structure and ground state.", "In its magnetic order, a distortion strains the crystal by up to 0.4%, which is averaged out in the structure that is given.", "The ground state's Fermi level lies about 0.8 eV above a gap of about 2.6 eV, with 2 electrons between them for every 24 atoms.", "The crystal comes out as a metal with its U, which suits insulators: a U favours moments, and an order of charges or orbitals that would open a gap can be missed."]}, "run_times": {"this_calculation": ["r²SCAN single point (24 atoms, 60 k-points, spin-polarised, light settings): 21 s on 16 vCPUs (AMD EPYC)."]}}